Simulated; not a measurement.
{"formula": "Na4NiPoO6", "space_group": "P-1", "property": "electric field gradients and quadrupole couplings", "method": {"name": "r²SCAN+U (U = 2.4 eV on Ni)", "program": "our DFT code", "known_error": "In our tests on 74 crystals, none a known magnet or with a U, 83 quadrupole couplings lay typically 10% from the measured ones, but small ones can be far off, and in four salts with nearly degenerate d orbitals Fe's Mössbauer splittings were mostly 1.6 to 3 times too large."}, "notes": ["The gradients are for atoms at rest. Vzz is the tensor's principal value of largest size. A coupling is the size of eQVzz/h, for the isotope's tabulated quadrupole moment Q (Stone, IAEA, INDC(NDS)-0833, 2021). A site's number counts its element's sites in the structure's order.", "Spin–orbit coupling is left out, which can move the gradients at and beside Po. In our tests it moved some heavy elements' by next to nothing, and Bi's in Bi₂Se₃ by over half.", "The gradient at Ni is less sure than the known error says. In our repeats of gradients over 0.3 × 10²¹ V/m² that passed our other checks, our DFT code's and VASP's sizes differed by over a quarter at 17 of 48 sites of Ni and 12 of 44 of Ir, against 4% of all others.", "We haven't compared a gradient at Po with measurement, so the known error doesn't cover it.", "The gradients are those of the magnetic state, whose order, uneven filling of the orbitals or slight distortion can give a site a gradient or an asymmetry that the structure's symmetry forbids. Where it makes a site's atoms differ, the largest is given. An NQR line leaves out the hyperfine field of that order, which would split it.", "The remaining notes are on the crystal's structure and ground state.", "Nearly all the compounds of Po from which the hull is built are copies of like elements' compounds, so a missing competing phase is likelier than usual.", "In our tests on oxides of divalent Mn or Ni, the gap in r²SCAN with a U was mostly too narrow, by up to 1.8 eV.", "r²SCAN+U can choose the wrong magnetic order, or give one to a crystal that really has none."], "caution": "Some of these results are doubtful; see the notes after them.", "values": {"sites": {"Na1": {"Vzz_1e21_V_per_m2": -2.48, "asymmetry": 0.35, "Vzz_axis": "towards a neighbouring O", "isotope": "23Na", "quadrupole_coupling_size_MHz": 6.24, "highest_NQR_line_MHz": 3.18}, "Na2": {"Vzz_1e21_V_per_m2": -1.78, "asymmetry": 0.32, "Vzz_axis": "at 15° to its shortest bond (to O)", "isotope": "23Na", "quadrupole_coupling_size_MHz": 4.48, "highest_NQR_line_MHz": 2.28}, "Na3": {"Vzz_1e21_V_per_m2": -1.2, "asymmetry": 0.72, "Vzz_axis": "at 37° to its shortest bond (to O)", "isotope": "23Na", "quadrupole_coupling_size_MHz": 3.01, "highest_NQR_line_MHz": 1.63}, "Na4": {"Vzz_1e21_V_per_m2": 0.96, "asymmetry": 0.32, "Vzz_axis": "at 84° to its shortest bond (to O)", "isotope": "23Na", "quadrupole_coupling_size_MHz": 2.42, "highest_NQR_line_MHz": 1.23}, "Na5": {"Vzz_1e21_V_per_m2": 1.03, "asymmetry": 0.83, "Vzz_axis": "towards a neighbouring O", "isotope": "23Na", "quadrupole_coupling_size_MHz": 2.6, "highest_NQR_line_MHz": 1.44}, "Ni": {"Vzz_1e21_V_per_m2": 1.23, "asymmetry": 0.66, "isotope": "61Ni", "quadrupole_coupling_size_MHz": 4.8, "highest_NQR_line_MHz": 2.57}, "Po": {"Vzz_1e21_V_per_m2": -4.8, "asymmetry": 0.37}, "O1": {"Vzz_1e21_V_per_m2": 11.1, "asymmetry": 0.51, "isotope": "17O", "quadrupole_coupling_size_MHz": 6.87, "highest_NQR_line_MHz": 1.97}, "O2": {"Vzz_1e21_V_per_m2": 8.23, "asymmetry": 0.26, "isotope": "17O", "quadrupole_coupling_size_MHz": 5.1, "highest_NQR_line_MHz": 1.51}, "O3": {"Vzz_1e21_V_per_m2": 14.0, "asymmetry": 0.01, "isotope": "17O", "quadrupole_coupling_size_MHz": 8.64, "highest_NQR_line_MHz": 2.59}, "O4": {"Vzz_1e21_V_per_m2": 13.5, "asymmetry": 0.02, "isotope": "17O", "quadrupole_coupling_size_MHz": 8.34, "highest_NQR_line_MHz": 2.5}, "O5": {"Vzz_1e21_V_per_m2": 9.11, "asymmetry": 0.31, "isotope": "17O", "quadrupole_coupling_size_MHz": 5.64, "highest_NQR_line_MHz": 1.66}, "O6": {"Vzz_1e21_V_per_m2": 11.0, "asymmetry": 0.51, "isotope": "17O", "quadrupole_coupling_size_MHz": 6.82, "highest_NQR_line_MHz": 1.96}}}, "structure": {"cell": {"a": 5.485, "b": 5.703, "c": 9.682, "alpha": 73.42, "beta": 89.85, "gamma": 80.9}, "sites": [["Na", "1a", 0, 0, 0], ["Na", "1f", 0.5, 0, 0.5], ["Na", "2i", 0.0077, 0.9951, 0.6564], ["Na", "2i", 0.2481, 0.4965, 0.9189], ["Na", "2i", 0.4783, 0.9946, 0.832], ["Ni", "2i", 0.2499, 0.4977, 0.5818], ["Po", "2i", 0.2516, 0.5057, 0.2547], ["O", "2i", 0.0971, 0.2826, 0.7674], ["O", "2i", 0.1191, 0.2999, 0.4504], ["O", "2i", 0.1482, 0.2751, 0.1504], ["O", "2i", 0.3578, 0.7335, 0.0708], ["O", "2i", 0.3831, 0.7026, 0.3844], ["O", "2i", 0.399, 0.7069, 0.6975]], "relaxed_in": "r²SCAN+U (U = 2.4 eV on Ni)", "starting_structure": "a guess, made by putting other elements into another crystal's structure, with its cell estimated from like compounds, by learned potentials and a fit to DFT's volumes"}, "ground_state": {"method": "r²SCAN+U", "program": "our DFT code", "energy_above_hull_meV_per_atom": 0, "magnetic_order": "ferromagnetic", "kind_of_order_is_decided_in_this_method": false}, "notes_on_the_results": {"notes": ["Where the asymmetry is near 1, Vzz's sign and axis say little.", "The remaining notes are on the crystal's structure and ground state.", "The magnetic order is undecided, since the lowest states are too close to rank with confidence.", "The gap depends on the order: in r²SCAN+U and on the same k-points, another state, with opposed spins and no net moment, has a gap that is 0.08 eV wider."]}, "run_times": {"this_property": ["Our DFT code, r²SCAN+U single point with electric field gradients (24 atoms, 168 k-points, spin-polarised): 2.0 min on 16 vCPUs (Intel Xeon)."]}}